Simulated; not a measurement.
{"material": "amorphous Sb₃₅Ge₁₀Se₅₅", "family": "infrared chalcogenide glasses", "design": {"base": "Se", "second": "Ge", "second_percent": 10, "third": "Sb", "third_percent": 35, "fourth": null, "fourth_percent": 0}, "nominal_atomic_percent": {"Ge": 10.0, "Sb": 35.0, "Se": 55.0}, "method": "One cell of this glass, which learned potentials quenched from the melt and DFT then relaxed. One cell's values scatter about the glass's. The melts were cooled under a load, which was chosen to bring six trial glasses near their measured densities. So fast a quench leaves more disorder than a real glass has, and the composition may really crystallise or unmix. VASP then calculated the cells in r²SCAN+rVV10 at one k-point, without spin. A cell counts as relaxed if no force is over 0.15 eV/Å. A learned potential proposes how the ions follow a strain or a field, and directions in which it slides are pinned. That can leave one cell's modulus a fifth too high. The moduli are Voigt's averages, an upper bound. Neighbours are counted within 0.4 Å of the sum of their covalent radii but not across four-membered rings, and their means are over the atoms. The mean bond length averages each kind of bond's median. The formation energy is from the elements' crystals and molecules, whose runs had their own cutoff and k-meshes, with no correction. The electrons' responses are plain r²SCAN's. The spectrum is of independent electrons on a finer mesh, with the empty bands raised by HSE06's shift. Tauc's line is fitted where α is 100,000 to 400,000 per cm. The index is at 1550 nm, from that spectrum alone. The index leaves out the defects' absorption, below the Tauc gap or under 0.25 eV in r²SCAN. A nearly gapless cell's index can be a fifth from the others'.", "check_against_measurements": {"summary": "Against measurements on chalcogenide films and glasses, this method's mean error, and its root-mean-square error in a change, were: density 3% low and 4% (32 cases, and 1 with no value); Young's modulus 14% low and 20% (32 cases); index 7% high and 11% (18 cases); dielectric constant κ 4% high and 24% (8 cases, and 2 with no value); Tauc gap 22% low and 29% (27 cases). Over amorphous materials of all sorts, they were 1% high and 2% for 50 bond lengths, and 1% high and 13% for 53 coordination numbers. Between like materials the Tauc gap did no better than predicting no change. There were too few cases to judge dielectric constant κ. No formation energy or thermal conductivity was compared.", "properties": {"density": {"bar": "met", "least_change_taken_as_resolved": "10%"}, "Young's modulus": {"bar": "missed, with an error in a change of 20%, against a bar of 13% and 44% for predicting no change", "least_change_taken_as_resolved": "22%"}, "refractive index": {"bar": "missed, with an error in a change of 11%, against a bar of 3.5% and 22% for predicting no change", "least_change_taken_as_resolved": "13%"}, "mean bond length": {"bar": "missed, with an error in a change of 2.7% among films, against a bar of 2% and 22% for predicting no change", "least_change_taken_as_resolved": "4%"}, "mean coordination number": {"bar": "missed, with an error in a change of 13% (15% among films), against a bar of 10% and 69% for predicting no change", "least_change_taken_as_resolved": "17%"}}, "failed": {"Tauc gap, between like materials": "an error in a change of 29%, against a bar of 9% and 24% for predicting no change"}}, "atoms_in_the_cell": {"Ge": 10, "Sb": 36, "Se": 56}, "density_g_per_cm3": 5.121, "youngs_modulus_gpa": 19.537, "mean_coordination": 2.588, "mean_bond_length_angstrom": 2.616, "formation_energy_ev_per_atom": -0.149, "bulk_modulus_gpa": 16.487, "shear_modulus_gpa": 7.5, "failures": [], "structure_from_the_learned_potential": {"cubic_cell_side_angstrom": 14.458, "positions_angstrom": {"Ge": [[7.814, 1.811, 11.09], [12.664, 7.909, 5.891], [10.54, 3.422, 11.413], [11.165, 0.078, 9.422], [10.793, 0.463, 5.686], [4.502, 9.147, 7.335], [0.027, 10.775, 12.498], [1.803, 13.384, 13.599], [2.327, 9.842, 0.803], [7.694, 9.883, 5.67]], "Sb": [[8.889, 0.655, 1.161], [8.68, 11.087, 2.399], [0.755, 1.127, 3.976], [1.997, 8.151, 3.74], [11.893, 11.372, 7.353], [7.184, 10.541, 14.358], [10.673, 8.844, 2.835], [5.914, 4.853, 3.945], [3.659, 12.97, 5.2], [6.584, 1.203, 5.544], [4.472, 1.156, 2.091], [10.78, 7.801, 13.857], [10.782, 4.44, 6.913], [2.604, 3.824, 1.726], [7.408, 3.734, 0.1], [1.74, 6.059, 0.126], [8.905, 9.496, 12.29], [3.698, 5.059, 12.658], [12.846, 5.085, 8.847], [11.324, 5.75, 1.43], [7.815, 13.83, 3.509], [12.663, 0.356, 1.2], [14.137, 8.727, 8.96], [5.654, 13.353, 12.156], [2.573, 5.349, 8.365], [3.121, 1.38, 7.793], [3.876, 9.839, 11.66], [0.247, 14.204, 10.193], [0.101, 4.954, 4.385], [7.565, 7.172, 3.03], [7.148, 7.303, 11.533], [8.271, 12.701, 8.178], [0.624, 3.063, 11.748], [6.408, 5.988, 7.876], [10.917, 2.3, 2.36], [13.096, 7.128, 12.201]], "Se": [[9.847, 0.86, 11.808], [3.616, 11.553, 14.305], [9.108, 5.158, 2.59], [10.666, 13.189, 0.793], [2.644, 0.796, 10.31], [8.772, 7.812, 5.332], [3.626, 7.999, 1.589], [12.196, 2.518, 5.961], [7.134, 2.627, 3.151], [1.075, 10.433, 2.674], [2.699, 5.073, 4.139], [5.225, 5.002, 0.839], [11.942, 9.693, 0.713], [14.304, 6.963, 2.757], [1.717, 13.887, 6.791], [10.873, 3.579, 0.037], [11.234, 6.176, 10.633], [4.778, 7.087, 6.135], [13.977, 0.684, 12.483], [12.436, 9.852, 4.513], [14.215, 12.161, 14.36], [1.71, 5.717, 10.817], [6.729, 9.858, 7.842], [13.235, 13.961, 3.606], [14.424, 11.085, 8.019], [1.131, 8.819, 13.377], [1.235, 3.182, 7.606], [9.261, 0.707, 7.814], [5.585, 13.412, 6.842], [4.125, 1.542, 4.681], [6.456, 10.265, 3.715], [2.679, 2.655, 13.359], [11.66, 8.298, 8.016], [5.989, 11.097, 10.829], [6.146, 2.303, 12.719], [6.498, 0.147, 9.986], [5.082, 7.948, 13.014], [12.59, 13.878, 7.033], [3.42, 8.46, 9.317], [12.449, 2.725, 9.866], [8.518, 3.66, 9.824], [1.569, 12.099, 11.184], [11.593, 6.019, 4.926], [0.436, 7.453, 6.482], [3.168, 10.388, 5.866], [13.971, 4.712, 13.571], [7.347, 4.363, 6.121], [8.418, 5.732, 13.146], [5.553, 13.243, 2.383], [10.435, 11.973, 9.62], [7.88, 12.9, 13.415], [2.097, 14.349, 2.101], [4.82, 4.261, 9.064], [12.666, 9.941, 11.263], [9.231, 11.708, 5.857], [14.382, 3.137, 2.325]]}}, "structure_relaxed_by_dft": {"cubic_cell_side_angstrom": 14.567, "positions_angstrom": {"Ge": [[7.811, 1.826, 11.173], [12.655, 8.01, 6.083], [10.604, 3.418, 11.462], [11.184, 0.083, 9.517], [10.833, 0.478, 5.761], [4.689, 9.107, 7.555], [0.043, 10.952, 12.715], [1.659, 13.757, 13.721], [2.299, 9.852, 0.786], [7.773, 9.998, 5.63]], "Sb": [[9.007, 0.683, 0.828], [8.865, 11.099, 2.444], [0.742, 1.151, 3.958], [1.943, 8.234, 3.876], [11.994, 11.689, 7.316], [7.356, 10.607, 14.501], [10.788, 8.694, 2.817], [5.925, 4.871, 4.1], [3.724, 12.77, 5.327], [6.694, 1.045, 5.251], [4.423, 1.255, 1.905], [11.007, 7.742, 13.955], [10.84, 4.446, 7.088], [2.413, 3.931, 2.006], [7.541, 3.84, 0.017], [1.748, 6.187, 0.288], [9.167, 9.54, 12.528], [3.881, 5.234, 13.049], [13.074, 4.875, 8.9], [11.419, 5.801, 1.536], [7.722, 13.889, 3.042], [12.768, 0.524, 1.209], [13.912, 9.147, 9.407], [5.755, 13.416, 12.291], [2.575, 5.323, 8.419], [3.162, 1.33, 7.737], [3.898, 9.791, 11.893], [0.385, 14.28, 10.28], [0.004, 5.185, 4.742], [7.531, 7.169, 3.041], [7.286, 7.439, 11.644], [8.307, 12.782, 8.14], [0.829, 3.277, 11.7], [6.402, 5.941, 7.948], [10.84, 2.335, 2.313], [13.245, 6.914, 12.208]], "Se": [[9.868, 0.863, 11.862], [3.757, 11.349, 14.331], [9.145, 5.194, 2.626], [10.864, 13.4, 0.63], [2.792, 0.708, 10.267], [8.775, 7.869, 5.292], [3.498, 7.913, 1.654], [12.087, 2.664, 5.76], [7.048, 2.742, 3.001], [1.22, 10.549, 2.74], [2.646, 5.125, 4.358], [5.32, 5.04, 0.76], [12.174, 9.592, 0.758], [14.392, 7.037, 2.894], [1.727, 13.975, 6.622], [10.917, 3.632, 0.016], [11.408, 6.084, 10.539], [4.848, 7.137, 6.179], [14.343, 0.668, 12.61], [12.413, 9.823, 4.555], [14.368, 12.302, 0.037], [1.723, 5.775, 10.866], [6.932, 9.909, 7.852], [13.284, 14.156, 3.612], [14.442, 11.331, 8.199], [0.957, 8.867, 13.541], [1.209, 3.108, 7.726], [9.305, 0.722, 7.89], [5.598, 13.578, 6.886], [4.209, 1.244, 4.519], [6.52, 10.415, 3.672], [2.671, 2.848, 13.474], [11.622, 8.672, 8.148], [5.743, 11.261, 10.807], [6.184, 2.399, 12.807], [6.528, 0.112, 10.109], [5.346, 8.062, 13.291], [12.716, 14.208, 7.153], [4.128, 8.077, 9.581], [12.499, 2.548, 9.917], [8.538, 3.644, 9.876], [1.64, 12.166, 11.375], [11.593, 6.092, 5.135], [0.318, 7.4, 6.578], [3.039, 10.546, 6.768], [14.02, 4.736, 13.511], [7.444, 4.358, 6.152], [8.63, 5.782, 13.136], [5.497, 13.43, 1.867], [10.444, 11.995, 9.534], [8.12, 12.832, 13.281], [2.03, 14.543, 1.989], [4.796, 4.136, 9.006], [12.666, 10.358, 11.471], [9.252, 11.887, 5.773], [14.424, 3.272, 2.446]]}}, "run_times": ["melt and quench on a learned NEP in LAMMPS, and an anneal on PET-MAD-S 1.6, 6 runs (98 to 102 atoms): 1,357 to 1,708 s each on 4 vCPUs (AMD EPYC).", "r²SCAN+rVV10 relaxation in VASP, 6 runs (98 to 102 atoms): 1,109 to 2,164 s each on 16 vCPUs (AMD EPYC, Intel Xeon).", "r²SCAN response to a field in VASP, 4 runs (98 to 102 atoms): 2,508 to 3,272 s each on 16 vCPUs (AMD EPYC).", "r²SCAN+rVV10 force constants in VASP, 4 runs (98 to 102 atoms): 430 to 660 s each on 16 vCPUs (AMD EPYC, Intel Xeon).", "r²SCAN+rVV10 elastic constants in VASP, 6 runs (98 to 102 atoms): 871 to 1,330 s each on 16 vCPUs (AMD EPYC, Intel Xeon).", "HSE06 levels in VASP, 4 runs (98 to 102 atoms): 202 to 270 s each on 16 vCPUs (AMD EPYC).", "r²SCAN optical spectrum in VASP, 4 runs (98 to 102 atoms): 372 to 580 s each on 16 vCPUs (AMD EPYC, Intel Xeon)."]}